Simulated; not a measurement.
{"formula": "Ba8SrSb6", "space_group": "R-3", "property": "band gap under pressure", "method": {"name": "r²SCAN+rVV10, from cells of slightly less and more volume with the shape and atoms relaxed, at 0 K", "program": "dft", "known_error": "In our tests of r²SCAN on nine mostly stiff crystals without moments, the gap's dE/d ln V was on average 1.0 eV from the measured one and its dE/dP 7 meV per GPa, though a soft crystal's error per GPa can be many times that."}, "notes": ["The slopes leave out spin–orbit coupling, which can change them."], "caution": "The crystal's structure or ground state is in some doubt; see the notes after the results.", "values": {"gap_slope_with_pressure_meV_per_GPa": -85.8, "gap_slope_with_log_volume_eV": 2.47, "least_direct_gap_slope_with_log_volume_eV": 2.61, "hydrostatic_bulk_modulus_GPa": 28.8}, "structure": {"cell": {"a": 10.132, "c": 21.972}, "sites": [["Ba", "6c", 0, 0, 0.3337], ["Ba", "18f", 0.0012, 0.3323, 0.2324], ["Sr", "3a", 0, 0, 0], ["Sb", "18f", 0.0009, 0.3292, 0.0699]], "relaxed_in": "r²SCAN+rVV10", "starting_structure": "a calculated one from the Alexandria database"}, "ground_state": {"method": "r²SCAN+rVV10", "program": "dft", "energy_above_hull_meV_per_atom": 35, "band_gap_eV": 0.41, "band_gap_with_spin_orbit_eV": 0.39, "magnetic_order": "none"}, "notes_on_the_results": {"notes": ["With 2% less and more volume (steps of 0.02 in ln V), and the shape and atoms relaxed, the pressure changes by +0.60 and −0.55 GPa, which is a bulk modulus of 28.8 GPa. Each 1% of volume changes a by 0.27% and c by 0.45%.", "The r²SCAN+rVV10 gap changes by −51 meV when squeezed and by +48 meV when stretched, so dE/d ln V is 2.47 eV and dE/dP is −85.8 meV per GPa.", "The least direct gap changes by −53 meV when squeezed and by +51 meV when stretched, so its dE/d ln V is 2.61 eV and its dE/dP is −90.5 meV per GPa.", "The remaining notes are on the crystal's structure and ground state.", "In r²SCAN+rVV10, a gap as narrow as this crystal's is often half the real one, or less."]}, "run_times": {"this_property": ["r²SCAN+rVV10 relaxation in a fixed cell, 7 runs (15 atoms, 4×4×4 k-mesh): from 10 s (1 step) to 18 s (3 steps) on 16 vCPUs (AMD EPYC), summing to 1.7 min.", "r²SCAN+rVV10 single point with band energies, 3 runs (15 atoms, 50 k-points): from 15 s (bands at 33 k-points) to 16 s (bands at 29 k-points) on 16 vCPUs (AMD EPYC), summing to 46 s.", "Together these used 39 vCPU-minutes."]}}